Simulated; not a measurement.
{"material": "amorphous SiO₂/largely crystalline HfO₂ with an oxide layer of Pr", "family": "dipole layers between amorphous silica and largely crystalline hafnia", "design": {"dopant": "Pr", "codopant": null, "share": 50}, "added_cations_1e14_per_cm2": {"Pr": 7.26}, "method": "Learned potentials made this structure. NEP89 quenched the two films, and PET-MAD relaxed them, and then, with every mass set to 25 u, melted the middle of the stack at 5000 K, held it at 3200 K for 4.5 ps, cooled it to 1400 K in 9 ps and then to 100 K, and relaxed it. r²SCAN in our DFT code at 500 eV (PAW, Γ point, dipole correction) then relaxed it for up to 12 steps, towards 0.12 eV/Å. Atoms tagged 0 stayed where the potentials put them, and those tagged 2 moved as one body. The undoped stacks' and crystalline oxides' values were calculated beforehand in our DFT code, with the same PAW files. A threshold shift is the vacuum step of a blank, which is the same stack with a layer of HfO₂, less this stack's. The learned potential is poor for open 4f shells, so it melted La in place of Pr, and only the DFT relaxation tells the two apart. There Pr is trivalent, with its 4f electrons held in the core, so their levels are left out of the gap.", "check_against_measurements": "This method missed its check: for six elements, differences between mean shifts were 0.32 V off, where 0.25 was allowed and predicting no change gives 0.44. That supports a large change's direction, and not its size. The other quantities are unchecked. No measured shift was compared for Pr.", "limits": "There is no silicon channel, gate metal or fixed charge, and the layer was put at the interface by hand. The potentials have no explicit long-range electrostatics. PET-MAD's energies favour large dipoles more than r²SCAN's do, so it probably exaggerates differences between layers. The slab's free faces can set its gap. The melt's height is fixed by an assumed volume for each oxide, which the added thickness mostly repeats.", "note": "This is one small glass. Its step scatters from glass to glass by 0.6 to 1.2 V, depending on the layer, so only the mean of many is a prediction. A state's shares are as our DFT code divides it among the atoms, and another division would give other shares.", "caution": "Some of these results are doubtful; see the notes after them.", "zero_of_the_shifts": "The blank only adds HfO₂ to HfO₂, which should shift nothing, yet its vacuum step lies 0.26 ± 0.05 V from that of the stack with no layer, for an unknown cause. So the zero of these shifts is unsure by about that much, and those from the blank were mostly more negative than the measured ones.", "threshold_shift_of_all_cells_V": {"mean": -0.682, "standard_error": 0.071, "cells": 128, "mean_from_the_stack_with_no_layer": -0.417}, "r2SCAN": {"vacuum_step_hafnia_less_silica_eV": -0.508, "slab_gap_eV": 3.899, "highest_filled_state_shares": {"O": 0.94, "Si": 0.0, "Hf": 0.05, "Pr": 0.01}, "lowest_empty_state_shares": {"O": 0.42, "Si": 0.02, "Hf": 0.05, "Pr": 0.52}, "threshold_shift_V": -0.508, "largest_force_left_eV_per_angstrom": 0.09, "dopants": {"Pr": {"effective_coordination_number": 5.59, "oxygen_bond_angstrom": 2.445, "share_of_its_oxygens_on_Si": 0.41, "share_of_its_oxygens_on_Hf": 0.65}}, "Si_O_Si_bridges": 42, "oxygens_on_one_Si": 12, "O_O_bonds": 0}, "structure_from_the_learned_potentials": {"cell_angstrom": [10.5, 10.5, 30.0], "elements": "O Si O O O Si Si Si Si O O Si O O O O Si O O O O O O Si O Si O O O O O Si O O O O Si O O Si O O Si O Si Si O O O Si Si Si Si O Si Si O Si O O O Si Si O O O O O O O O O O Hf O O O Hf Hf Hf O O O Hf O O O O Hf Hf Hf Hf O Hf Hf O O O O O Hf Hf O O O Hf Hf Hf O O O O O O O Hf O O O O O O O Hf O O Hf Hf Hf O O Hf O O O O Hf O O O O O O Hf O Pr Pr Pr Pr Pr Pr O O O O O O O Pr O O O O Pr", "tags": "10011101111111000001100011010111011110101011100001010001110100000111000122221112212121111111212211222121222122221112111221121212211122112211221211111111111111111111", "positions_angstrom": [[6.119, 0.513, 11.147], [4.524, 10.298, 6.084], [1.972, 4.996, 6.63], [3.192, 10.401, 10.091], [4.689, 5.371, 10.681], [6.735, 3.024, 14.115], [3.104, 3.962, 7.2], [8.688, 7.933, 11.958], [6.068, 9.381, 11.205], [1.212, 8.654, 10.287], [9.426, 8.957, 12.956], [1.93, 9.961, 11.03], [7.337, 2.548, 10.255], [2.938, 4.772, 15.212], [4.598, 0.019, 7.722], [3.506, 0.895, 5.42], [0.924, 6.164, 7.095], [7.426, 4.479, 6.477], [9.435, 8.549, 8.794], [1.094, 4.665, 13.226], [9.307, 1.26, 12.618], [1.912, 10.171, 7.025], [0.801, 6.593, 8.664], [9.848, 1.529, 6.428], [2.28, 9.417, 12.497], [2.454, 3.982, 13.845], [3.828, 8.836, 5.86], [9.83, 2.807, 10.593], [4.62, 3.964, 6.533], [3.513, 6.718, 12.651], [7.924, 4.208, 13.835], [0.078, 7.736, 9.588], [3.237, 8.404, 8.378], [1.89, 7.243, 14.943], [7.53, 8.635, 11.103], [8.251, 6.727, 12.96], [6.044, 2.106, 11.112], [7.57, 10.186, 7.677], [3.962, 5.12, 19.4], [2.565, 8.672, 6.904], [0.879, 0.7, 11.027], [9.697, 3.078, 6.834], [1.9, 5.896, 15.878], [5.928, 5.549, 12.904], [7.503, 5.334, 12.702], [2.15, 1.126, 6.303], [9.974, 0.565, 7.741], [9.91, 5.659, 6.711], [6.497, 2.114, 7.064], [4.68, 4.219, 9.575], [7.138, 0.727, 6.493], [9.844, 1.222, 11.071], [8.919, 4.444, 7.182], [8.658, 4.427, 8.801], [4.135, 9.626, 9.006], [8.491, 3.664, 10.205], [5.363, 8.964, 9.804], [4.42, 5.469, 12.282], [6.092, 4.233, 8.679], [5.441, 8.978, 12.587], [2.488, 2.455, 7.199], [8.942, 10.105, 8.559], [6.124, 3.7, 7.136], [1.508, 7.546, 6.421], [8.492, 1.073, 5.648], [8.075, 4.784, 11.3], [8.965, 0.278, 10.057], [9.796, 7.19, 10.947], [3.309, 4.565, 8.665], [6.03, 0.002, 5.548], [0.724, 1.404, 5.571], [4.752, 2.758, 10.337], [3.623, 2.712, 22.762], [5.373, 3.829, 23.043], [0.126, 5.239, 22.561], [5.366, 5.2, 24.512], [7.142, 5.292, 19.439], [7.29, 6.872, 20.602], [7.21, 3.325, 19.968], [7.126, 1.246, 24.152], [7.124, 10.489, 22.571], [6.713, 3.126, 18.075], [1.872, 10.45, 24.524], [7.406, 10.055, 19.926], [7.12, 7.963, 22.753], [8.999, 8.342, 16.814], [1.784, 9.309, 20.945], [0.922, 8.22, 18.297], [8.528, 10.392, 14.179], [3.566, 10.094, 20.195], [0.164, 8.309, 20.173], [3.567, 6.519, 20.672], [3.611, 5.24, 22.561], [0.202, 5.033, 20.399], [8.876, 3.828, 23.046], [8.87, 5.203, 24.513], [1.846, 3.838, 20.874], [8.064, 1.452, 20.052], [8.878, 10.45, 24.523], [5.373, 10.451, 24.526], [5.37, 9.081, 23.053], [10.451, 9.758, 17.213], [3.62, 10.488, 22.569], [0.409, 5.227, 15.944], [0.125, 2.713, 22.764], [3.616, 6.491, 24.147], [1.874, 3.83, 23.049], [3.595, 3.154, 19.915], [0.125, 10.49, 22.565], [0.119, 7.964, 22.756], [5.377, 2.393, 24.572], [1.866, 7.643, 24.576], [10.409, 4.205, 18.67], [4.801, 8.212, 16.543], [5.514, 9.9, 20.684], [3.624, 1.244, 24.152], [9.029, 3.839, 20.95], [9.474, 6.603, 19.89], [5.423, 6.977, 21.163], [1.876, 2.393, 24.58], [5.371, 7.64, 24.574], [2.631, 1.399, 20.131], [7.051, 8.046, 19.036], [7.118, 6.493, 24.142], [7.035, 6.362, 16.702], [7.116, 5.239, 22.557], [2.989, 8.386, 17.522], [8.871, 9.081, 23.049], [0.125, 1.242, 24.153], [9.788, 9.959, 19.212], [0.506, 1.196, 17.757], [6.908, 8.394, 16.936], [7.127, 2.714, 22.759], [8.866, 7.643, 24.573], [7.022, 10.271, 17.959], [3.589, 8.094, 19.442], [1.869, 9.081, 23.05], [3.619, 7.964, 22.762], [9.9, 0.353, 15.402], [3.941, 2.837, 17.974], [1.87, 5.201, 24.523], [8.874, 2.394, 24.579], [8.659, 8.723, 21.007], [0.119, 6.495, 24.146], [4.266, 0.606, 15.355], [2.513, 1.448, 16.633], [10.15, 2.966, 14.284], [9.23, 5.95, 17.497], [5.216, 4.982, 17.248], [4.048, 9.128, 14.304], [5.987, 1.339, 16.685], [5.386, 3.25, 20.86], [1.498, 6.643, 20.6], [1.834, 9.632, 16.347], [1.898, 2.534, 14.366], [3.691, 4.089, 12.8], [7.657, 1.792, 14.671], [3.618, 10.305, 18.212], [0.068, 1.627, 19.949], [6.147, 2.666, 12.638], [5.756, 3.452, 15.288], [2.719, 6.319, 17.21], [7.033, 9.581, 15.207], [1.299, 7.167, 12.797]]}, "structure_after_r2SCAN": {"cell_angstrom": [10.5, 10.5, 30.0], "elements": "O Si O O O Si Si Si Si O O Si O O O O Si O O O O O O Si O Si O O O O O Si O O O O Si O O Si O O Si O Si Si O O O Si Si Si Si O Si Si O Si O O O Si Si O O O O O O O O O O Hf O O O Hf Hf Hf O O O Hf O O O O Hf Hf Hf Hf O Hf Hf O O O O O Hf Hf O O O Hf Hf Hf O O O O O O O Hf O O O O O O O Hf O O Hf Hf Hf O O Hf O O O O Hf O O O O O O Hf O Pr Pr Pr Pr Pr Pr O O O O O O O Pr O O O O Pr", "tags": "10011101111111000001100011010111011110101011100001010001110100000111000122221112212121111111212211222121222122221112111221121212211122112211221211111111111111111111", "positions_angstrom": [[6.12, 0.462, 11.091], [4.524, 10.298, 6.084], [1.972, 4.996, 6.63], [3.204, 10.388, 10.097], [4.712, 5.375, 10.66], [6.773, 2.994, 14.014], [3.104, 3.962, 7.2], [8.702, 7.886, 11.885], [6.122, 9.326, 11.108], [1.193, 8.669, 10.269], [9.482, 8.908, 12.851], [1.924, 9.959, 11.023], [7.348, 2.491, 10.162], [2.934, 4.713, 15.087], [4.598, 0.019, 7.722], [3.506, 0.895, 5.42], [0.924, 6.164, 7.095], [7.426, 4.479, 6.477], [9.435, 8.549, 8.794], [1.056, 4.676, 13.156], [9.281, 1.28, 12.556], [1.912, 10.171, 7.025], [0.801, 6.593, 8.664], [9.848, 1.529, 6.428], [2.283, 9.384, 12.474], [2.401, 3.943, 13.711], [3.828, 8.836, 5.86], [9.839, 2.811, 10.534], [4.62, 3.964, 6.533], [3.493, 6.681, 12.654], [7.964, 4.182, 13.775], [0.078, 7.732, 9.578], [3.237, 8.404, 8.378], [1.712, 7.148, 14.934], [7.597, 8.605, 10.981], [8.222, 6.711, 12.896], [6.061, 2.057, 11.032], [7.57, 10.186, 7.677], [4.193, 5.065, 19.105], [2.565, 8.672, 6.904], [0.9, 0.715, 11.012], [9.697, 3.078, 6.834], [1.857, 5.778, 15.8], [5.909, 5.494, 12.903], [7.484, 5.306, 12.663], [2.15, 1.126, 6.303], [9.974, 0.565, 7.741], [9.91, 5.659, 6.711], [6.497, 2.114, 7.064], [4.684, 4.213, 9.567], [7.138, 0.727, 6.493], [9.866, 1.243, 11.04], [8.919, 4.444, 7.182], [8.658, 4.427, 8.801], [4.135, 9.626, 9.006], [8.479, 3.635, 10.18], [5.396, 8.938, 9.714], [4.404, 5.444, 12.255], [6.092, 4.233, 8.679], [5.52, 8.828, 12.46], [2.488, 2.455, 7.199], [8.942, 10.105, 8.559], [6.124, 3.7, 7.136], [1.508, 7.546, 6.421], [8.492, 1.073, 5.648], [8.0, 4.756, 11.244], [8.985, 0.275, 10.048], [9.824, 7.114, 10.914], [3.309, 4.565, 8.665], [6.03, 0.002, 5.548], [0.724, 1.404, 5.571], [4.759, 2.733, 10.292], [3.85, 2.665, 22.458], [5.6, 3.782, 22.74], [0.354, 5.192, 22.258], [5.594, 5.152, 24.208], [7.508, 5.275, 19.212], [7.507, 6.861, 20.363], [7.428, 3.306, 19.658], [7.353, 1.198, 23.849], [7.351, 10.442, 22.267], [6.928, 3.173, 17.778], [2.099, 10.402, 24.221], [7.634, 10.024, 19.637], [7.348, 7.916, 22.45], [9.095, 8.305, 16.548], [2.019, 9.265, 20.648], [1.083, 8.216, 18.02], [8.558, 10.386, 14.0], [3.776, 10.053, 19.893], [0.38, 8.3, 19.901], [3.775, 6.47, 20.372], [3.839, 5.192, 22.258], [0.417, 5.002, 20.119], [9.104, 3.78, 22.742], [9.097, 5.155, 24.209], [2.07, 3.802, 20.568], [8.268, 1.431, 19.718], [9.106, 10.403, 24.219], [5.601, 10.403, 24.222], [5.598, 9.033, 22.749], [10.58, 9.741, 16.935], [3.847, 10.441, 22.265], [0.4, 5.013, 15.886], [0.353, 2.665, 22.46], [3.844, 6.444, 23.843], [2.101, 3.783, 22.746], [3.811, 3.109, 19.633], [0.352, 10.443, 22.261], [0.347, 7.917, 22.453], [5.604, 2.345, 24.269], [2.093, 7.596, 24.273], [10.558, 4.029, 18.477], [4.847, 8.073, 16.223], [5.728, 9.857, 20.384], [3.852, 1.196, 23.849], [9.268, 3.761, 20.676], [9.723, 6.582, 19.598], [5.632, 6.936, 20.869], [2.103, 2.345, 24.276], [5.598, 7.593, 24.271], [2.834, 1.359, 19.794], [7.291, 7.986, 18.76], [7.346, 6.446, 23.838], [7.062, 6.326, 16.476], [7.343, 5.191, 22.254], [3.093, 8.329, 17.264], [9.099, 9.033, 22.745], [0.353, 1.194, 23.849], [9.965, 9.953, 18.924], [0.588, 1.217, 17.373], [7.002, 8.361, 16.673], [7.355, 2.666, 22.455], [9.094, 7.595, 24.27], [7.121, 10.216, 17.715], [3.797, 8.05, 19.147], [2.096, 9.033, 22.746], [3.846, 7.916, 22.459], [9.935, 0.337, 15.205], [4.151, 2.764, 17.68], [2.097, 5.153, 24.22], [9.102, 2.346, 24.276], [8.879, 8.678, 20.717], [0.346, 6.447, 23.843], [4.412, 0.663, 15.067], [2.678, 1.413, 16.377], [10.13, 2.943, 14.528], [9.165, 5.925, 17.368], [5.149, 4.986, 16.858], [4.118, 9.156, 14.143], [6.06, 1.343, 16.544], [5.607, 3.191, 20.549], [1.72, 6.618, 20.319], [1.991, 9.628, 16.067], [1.867, 2.498, 14.258], [3.649, 4.045, 12.679], [7.697, 1.796, 14.633], [3.82, 10.251, 17.897], [0.212, 1.714, 19.589], [6.203, 2.626, 12.545], [5.73, 3.44, 15.114], [2.768, 6.21, 17.077], [7.047, 9.572, 14.99], [1.267, 7.134, 12.755]]}, "notes_on_the_results": {"known_limit": "Where our DFT code holds a lanthanide's 4f shell in the core, it uses pslibrary's PAW files with an added f projector. That projector was set by agreement with VASP, so a repeat in VASP isn't wholly independent. "}, "run_times": ["melt and quench of 2 cells with the learned potential PET-MAD, 64 runs (164 atoms): 1,977 to 4,476 s each on 4 vCPUs (AMD EPYC, Intel Xeon).", "r²SCAN relaxation in our DFT code, 128 runs (164 atoms): 141 to 1,120 s each on 16 vCPUs (AMD EPYC, Intel Xeon).", "HSE06 single point in our DFT code, 4 runs (164 atoms): 504 to 854 s each on 16 vCPUs (AMD EPYC, Intel Xeon)."]}